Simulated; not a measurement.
{"formula": "POF", "space_group": "P2_1", "property": "effective masses", "method": {"name": "r²SCAN+rVV10 without spin–orbit coupling or phonons, as the bare bands' conductivity masses, averaged over each edge's carriers at 300 K", "program": "The DFT code and BoltzTraP2 26.3.1", "known_error": "In our tests against HSE06 with spin–orbit coupling, r²SCAN's mean masses were 8% off for the electrons of 12 semiconductors and 13% off for the holes of nine, which were mostly too light."}, "notes": ["A carrier's mass is the harmonic mean over directions.", "The distance to the next band is the least at one k-point, among the states within 0.1 eV of the edge.", "Coordinates of k are in the reciprocal axes of the conventional cell.", "The remaining notes are on the crystal's structure and ground state.", "The gap in r²SCAN+rVV10 is typically 20 to 30% too narrow, by our tests."], "caution": "The crystal's structure or ground state is in some doubt; see the notes after the results.", "structure": {"cell": {"a": 4.545, "b": 4.298, "c": 4.873, "beta": 106.96}, "sites": [["P", "2a", 0.0522, 0, 0.2215], ["O", "2a", 0.1312, 0.7855, 0.9685], ["F", "2a", 0.3848, 0.1521, 0.323]], "relaxed_in": "r²SCAN+rVV10", "starting_structure": "a calculated one from the Alexandria database"}, "values": {"electron_mass_mₑ": 1.7, "electron_masses_by_direction_mₑ": {"along b": 0.78, "at 6° from c": 2.4, "at 6° from the normal to the bc plane": 12}, "electron_density_of_states_mass_mₑ": 3.7, "effective_density_of_conduction_states_at_300_K_per_cm3": 1.8e+20, "conduction_bottom_at": "zone-boundary point k = (0.5, 0, 0)", "distance_to_the_next_conduction_band_eV": 0.56, "hole_mass_mₑ": 1.1, "hole_masses_by_direction_mₑ": {"along b": 0.52, "at 3° from c": 1.3, "at 3° from the normal to the bc plane": 30}, "hole_density_of_states_mass_mₑ": 2.5, "effective_density_of_valence_states_at_300_K_per_cm3": 1e+20, "valence_top_at": "Γ", "distance_to_the_next_valence_band_eV": 2.4}, "ground_state": {"method": "r²SCAN+rVV10", "program": "dft", "energy_above_hull_meV_per_atom": 127, "magnetic_order": "none"}, "notes_on_the_results": {"notes": ["The remaining notes are on the crystal's structure and ground state.", "The crystal's relaxation moved far from the starting structure.", "The crystal's relaxation began in space group P1 with 6 atoms in the primitive cell, and ended within 0.03 Å of the higher symmetry of space group P2_1."]}, "run_times": {"this_property": ["r²SCAN+rVV10 single point with band energies, 2 runs (6 atoms, 96 k-points): 8 s (bands at 258 k-points) and 9 s (bands at 167 k-points) on 4 vCPUs (AMD EPYC).", "r²SCAN+rVV10 single point with band energies, 3 runs (6 atoms, 96 k-points): from 6 s (bands at 286 k-points) to 8 s (bands at 320 k-points) on 16 vCPUs (AMD EPYC), summing to 20 s.", "BoltzTraP2, band interpolation and Boltzmann transport (6 atoms, 2 bands, 683 irreducible k-points): 10 s on 4 vCPUs (AMD EPYC).", "Together these used 7.1 vCPU-minutes."]}}